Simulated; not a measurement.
{"formula": "Ba3Tm4O9", "space_group": "R32", "property": "dielectric response", "method": {"name": "r²SCAN perturbation theory, at 0 K", "program": "our DFT code", "known_error": "In our tests against measurements, in r²SCAN, electronic permittivities of main-group and closed-shell compounds were typically 4% too high (65 crystals); in oxides with 4f in the core, three electronic ones were within 7%."}, "notes": ["The indices and the reflectance, at normal incidence, hold well below the gap and above the vibrations, and the polarisability is by Clausius and Mossotti's relation. A single permittivity is a mean over directions, and the single index and the reflectance follow from the mean electronic permittivity. The principal indices are listed lowest first, and the birefringence is their spread.", "Tensors have x along a and y in the plane of a and b, and a Born tensor is that of the atom at its site's listed position, with a row for each direction of the field. An element's sites are numbered in the structure's order.", "The listed frequencies are harmonic, at Γ and transverse, with each degenerate set given once. Stability away from Γ wasn't calculated.", "The remaining notes are on the crystal's structure and ground state.", "A real form can lie above another if it is made at high pressure or temperature. DFT can also misrank two forms, as r²SCAN puts rutile above anatase, and hcp Co above bcc.", "Tm is calculated as trivalent, with its 4f electrons held in the core, so their moment and levels are left out. Its PAW file is pslibrary's, regenerated with an added f projector that was set by agreement with VASP.", "Tm's empty 4f level may really lie below the conduction band, and narrow the gap.", "The gap in r²SCAN is usually too narrow, unless a real 4f level lies inside it."], "caution": "Some of these results are doubtful; see the notes after them.", "structure": {"cell": {"a": 6.012, "c": 24.972}, "sites": [["Ba", "3a", 0, 0, 0], ["Ba", "6c", 0, 0, 0.418], ["Tm", "6c", 0, 0, 0.1571], ["Tm", "6c", 0, 0, 0.2819], ["O", "9d", 0.5519, 0, 0], ["O", "18f", 0.0129, 0.4593, 0.4438]], "relaxed_in": "r²SCAN", "starting_structure": "a measured one from the Crystallography Open Database"}, "values": {"static_permittivity": null, "electronic_permittivity": 3.92, "ionic_permittivity": null, "refractive_index": 1.98, "principal_refractive_indices": [1.967, 1.967, 2.002], "birefringence": 0.035, "reflectance_below_the_gap": 0.108, "electronic_polarisability_Å3_per_formula_unit": 30.7, "static_permittivity_tensor": null, "electronic_permittivity_tensor": [[3.87, 0, 0], [0, 3.87, 0], [0, 0, 4.01]], "born_charges_e": [{"site": "Ba1", "mean": 2.73, "tensor": [[2.92, 0, 0], [0, 2.92, 0], [0, 0, 2.36]]}, {"site": "Ba2", "mean": 2.68, "tensor": [[2.82, -0.01, 0], [0.01, 2.82, 0], [0, 0, 2.4]]}, {"site": "Tm1", "mean": 3.34, "tensor": [[3.09, 0.01, 0], [-0.01, 3.09, 0], [0, 0, 3.85]]}, {"site": "Tm2", "mean": 3.86, "tensor": [[3.66, -0.04, 0], [0.04, 3.66, 0], [0, 0, 4.26]]}, {"site": "O1", "mean": -2.61, "tensor": [[-2.13, 0, 0], [0, -3.07, -0.36], [0, -0.54, -2.63]]}, {"site": "O2", "mean": -2.45, "tensor": [[-2.62, -0.48, 0.49], [-0.48, -2.14, 0.16], [0.48, 0.07, -2.59]]}], "infrared_active_frequencies_cm-1": [22, 75, 79, 83, 104, 121, 131, 136, 164, 191, 192, 208, 230, 254, 278, 329, 346, 408, 460, 509, 518, 570, 692], "permittivity_that_each_adds": null, "other_optical_frequencies_cm-1": [109, 130, 163, 191, 215, 411, 632], "highest_polar_longitudinal_frequency_cm-1": 693}, "ground_state": {"method": "r²SCAN", "program": "our DFT code", "energy_above_hull_meV_per_atom": 10, "magnetic_order_without_4f_moments": "none"}, "notes_on_the_results": {"notes": ["The static permittivity is too unsure to count as a result. It rests on a polar vibration so soft, at 22 cm⁻¹, that a small error in the forces would change it by more than a fifth. As calculated, the static permittivity would be 20.9 in the plane of a and b and 67.2 along c, with a mean of 36.3. The polar vibrations' mean frequency, weighted by what each adds and taken over inverse squares, is only roughly 30 cm⁻¹.", "The lowest optical vibration's kinetic energy is 75% Ba and 18% O, and the highest one's 99% O.", "The remaining notes are on the crystal's structure and ground state.", "The crystal's relaxation began in space group R3 with 16 atoms in the primitive cell, and ended within 0.03 Å of the higher symmetry of space group R32.", "The crystal lies 10 meV per atom above another structure of this formula, one from our own calculations in space group R3."]}, "run_times": {"this_property": ["Our DFT code, r²SCAN DFPT Γ-point phonons, permittivity and Born charges with their ground state (16 atoms, 49 k-points, 64-point k-mesh for the field's response in a reduced basis): 9.2 min on 16 vCPUs (AMD EPYC)."]}}